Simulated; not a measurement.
{"formula": "Sr3RuN3", "space_group": "P6_3/m", "property": "plasma frequency and Fermi velocity", "method": {"name": "r²SCAN", "program": "The DFT code and BoltzTraP2 26.3.1", "known_error": "In our tests on 28 metals, its plasma frequencies missed the measured ones by 13% in the median and were mostly too high, most of all in the magnets Fe and FeSn, at 1.7 and 2.6 times the measured."}, "notes": ["BoltzTraP2 interpolated the bands from 512 irreducible k-points. The sums over the Fermi surface are at 300 K, without spin–orbit coupling. The plasma frequency is Drude's, unscreened. All electrons are taken to have one mean free path λ, which isn't calculated. Correlations that make electrons heavier are left out.", "These are the figures of the magnetic order that is given, and can change much with that order.", "The remaining notes are on the crystal's structure and ground state.", "r²SCAN can give a metal moments that are too large, or that the real one lacks, and can choose the wrong order."], "caution": "Some of these results are doubtful; see the notes after them.", "structure": {"cell": {"a": 7.787, "c": 5.266}, "sites": [["Sr", "6h", 0.357, 0.0916, 0.25], ["Ru", "2c", "1/3", "2/3", 0.25], ["N", "6h", 0.1092, 0.6908, 0.25]], "relaxed_in": "r²SCAN", "starting_structure": "a calculated one from the Materials Project"}, "values": {"plasma_frequency_eV": 0.96, "rms_fermi_velocity_1e5_m_per_s": 2.03, "resistivity_times_mean_free_path_1e-16_ohm_m2": 121, "lowest_plasma_frequency_eV": 0.59, "highest_plasma_frequency_eV": 1.44, "resistivity_times_mean_free_path_along_best_axis_1e-16_ohm_m2": 53.6, "resistivity_times_mean_free_path_along_worst_axis_1e-16_ohm_m2": 328}, "ground_state": {"method": "r²SCAN", "program": "dft", "energy_above_hull_meV_per_atom": 0, "magnetic_order": "antiferromagnetic"}, "notes_on_the_results": {"notes": ["The plasma frequency is 0.59 eV in the ab plane and 1.44 along c, with a root mean square of 0.96. On their own k-mesh, these sums have 0.17 states per eV and atom at the Fermi level.", "The resistivity times λ is 328 × 10⁻¹⁶ Ω m² in the ab plane and 53.6 along c, with a harmonic mean of 121.", "In this method it has few carriers, whose number rests on a slight overlap of the bands, so these figures are only rough.", "The remaining notes are on the crystal's structure and ground state.", "The ground state's bands, in r²SCAN, touch or overlap only slightly, and that functional can close a real gap.", "The ground state leaves out spin–orbit coupling, which is strong on Ru, and can change or remove the moments, and with them the order and any gap."]}, "run_times": {"this_property": ["r²SCAN single point with band energies, 7 runs (28 atoms, 192 k-points, spin-polarised): from 48 s (bands at 30 k-points) to 3.1 min (bands at 512 k-points) on 16 vCPUs (AMD EPYC), summing to 15 min.", "BoltzTraP2, band interpolation and Boltzmann transport, 4 runs (28 atoms, 16 bands): from 2 s (179 irreducible k-points) to 5 s (512 irreducible k-points) on 4 vCPUs (AMD EPYC), summing to 13 s.", "Together these used 4.1 vCPU-hours."]}}